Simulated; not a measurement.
{"material": "amorphous Si₅₃Al₄₇ oxide", "family": "silicate glasses and oxynitrides", "design": {"base": "Si", "second": "Al", "second_percent": 47, "third": null, "third_percent": 0, "fourth": null, "fourth_percent": 0, "nitrogen": 0}, "nominal_atomic_percent": {"Al": 17.0, "O": 63.83, "Si": 19.17}, "method": "One cell of this glass, which learned potentials quenched from the melt and DFT then relaxed. One cell's values scatter about the glass's. Springs kept the hot anions from pairing. So fast a quench leaves more disorder than a real glass has, and the composition may really crystallise or unmix. VASP then calculated the cells in r²SCAN+rVV10 at one k-point, without spin. A cell counts as relaxed if no force is over 0.15 eV/Å. A learned potential proposes how the ions follow a strain or a field, and directions in which it slides are pinned. That can leave one cell's modulus a fifth too high. The moduli are Voigt's averages, an upper bound. Neighbours are counted within 1.32 times the cation's usual distance to its three nearest anions, and their means are over the cations. The mean bond length averages each kind of bond's median. The formation energy is from the elements' crystals and molecules, whose runs had their own cutoff and k-meshes, with no correction. The electrons' responses are plain r²SCAN's. The spectrum is of independent electrons on a finer mesh, with the empty bands raised by HSE06's shift. Tauc's line is fitted where α is 30,000 to 200,000 per cm, and no gap is given where it ends well below the cells' lowest transitions. The index is at 633 nm, from ε∞ in a finite field, with that spectrum's dispersion.", "check_against_measurements": {"summary": "Against measurements on dense films and bulk glasses of oxides and oxynitrides, this method's mean error, and its root-mean-square error in a change, were: density 1% low and 5% (45 cases); Young's modulus 18% low and 21% (29 cases); index 1% high and 3% (34 cases); dielectric constant κ 3% low and 37% (76 cases); Tauc gap 13% low and 23% (31 cases, and 1 with no value). Over amorphous materials of all sorts, they were 1% high and 2% for 50 bond lengths, and 1% high and 13% for 53 coordination numbers. No formation energy or thermal conductivity was compared.", "properties": {"density": {"bar": "met", "least_change_taken_as_resolved": "12%"}, "Young's modulus": {"bar": "missed, with an error in a change of 21% (23% among films), against a bar of 11% and 64% for predicting no change", "least_change_taken_as_resolved": "26%"}, "refractive index": {"bar": "missed, with an error in a change of 4.1% among films, against a bar of 3.5% and 19% for predicting no change", "least_change_taken_as_resolved": "7%"}, "dielectric constant κ": {"bar": "missed, with an error in a change of 37% (45% among films), against a bar of 15% and 90% for predicting no change", "least_change_taken_as_resolved": "57%"}, "Tauc gap": {"bar": "missed, with an error in a change of 23%, against a bar of 9% and 39% for predicting no change", "least_change_taken_as_resolved": "26%"}, "mean bond length": {"bar": "missed, with an error in a change of 2.7% among films, against a bar of 2% and 22% for predicting no change", "least_change_taken_as_resolved": "4%"}, "mean coordination number": {"bar": "missed, with an error in a change of 13% (15% among films), against a bar of 10% and 69% for predicting no change", "least_change_taken_as_resolved": "17%"}}}, "atoms_in_the_cell": {"Al": 18, "O": 65, "Si": 19}, "density_g_per_cm3": 2.541, "youngs_modulus_gpa": 85.204, "mean_coordination": 4.216, "mean_bond_length_angstrom": 1.709, "formation_energy_ev_per_atom": -3.036, "bulk_modulus_gpa": 51.758, "shear_modulus_gpa": 34.759, "failures": [], "structure_from_the_learned_potential": {"cubic_cell_side_angstrom": 11.073, "positions_angstrom": {"Al": [[10.499, 8.018, 2.756], [0.67, 5.471, 6.585], [6.882, 2.44, 9.78], [7.257, 8.568, 7.895], [7.469, 1.306, 1.074], [7.506, 8.117, 4.664], [9.28, 3.556, 10.543], [1.994, 9.218, 7.572], [2.87, 0.197, 0.03], [2.406, 9.344, 2.394], [10.376, 4.729, 1.745], [10.808, 7.027, 8.588], [6.916, 5.002, 8.458], [0.004, 10.558, 0.866], [2.813, 6.254, 7.94], [3.073, 5.578, 4.795], [0.477, 2.207, 10.764], [6.361, 10.225, 2.379]], "O": [[2.479, 10.849, 7.965], [6.72, 9.681, 4.439], [7.252, 0.598, 6.111], [10.899, 6.047, 2.881], [8.819, 9.054, 8.496], [1.093, 8.436, 3.326], [10.96, 3.75, 0.399], [7.977, 4.065, 9.485], [5.432, 0.51, 2.923], [3.041, 7.28, 4.589], [3.456, 2.415, 8.185], [8.155, 2.678, 4.851], [10.486, 9.971, 2.429], [5.793, 3.556, 8.742], [3.321, 8.038, 1.786], [2.375, 4.386, 3.69], [4.719, 0.064, 5.409], [2.479, 5.353, 6.402], [6.638, 6.828, 8.794], [3.038, 7.928, 7.987], [4.235, 10.571, 10.312], [9.796, 6.641, 9.878], [10.005, 6.239, 7.209], [3.043, 10.55, 3.439], [3.659, 2.058, 4.136], [3.916, 5.161, 8.637], [1.461, 9.061, 5.917], [9.452, 1.877, 6.855], [10.268, 9.814, 10.619], [7.958, 7.712, 6.379], [1.001, 1.929, 7.497], [6.124, 9.49, 6.987], [4.967, 7.278, 10.988], [1.079, 5.948, 8.298], [0.509, 6.697, 5.175], [7.551, 7.285, 0.114], [8.994, 5.138, 0.715], [11.013, 1.168, 0.884], [3.486, 1.417, 1.074], [7.565, 5.13, 6.877], [8.367, 2.0, 10.769], [6.369, 9.154, 9.619], [9.404, 0.25, 4.638], [8.047, 10.835, 2.389], [10.461, 2.61, 9.333], [3.83, 3.457, 10.569], [6.53, 10.886, 0.57], [6.373, 0.812, 9.237], [7.076, 4.524, 3.29], [11.01, 4.332, 5.484], [9.059, 8.669, 3.823], [6.009, 2.39, 0.356], [10.457, 0.101, 8.4], [4.435, 3.558, 2.087], [1.769, 10.163, 0.913], [9.735, 4.052, 3.273], [5.883, 8.63, 2.032], [6.433, 6.814, 4.391], [9.87, 7.607, 1.229], [5.166, 6.119, 2.227], [8.105, 2.38, 2.238], [9.05, 6.021, 4.803], [1.855, 1.307, 9.965], [0.322, 8.726, 8.469], [4.686, 4.725, 4.38]], "Si": [[9.205, 10.322, 3.377], [8.197, 3.386, 3.42], [10.156, 9.731, 9.043], [4.449, 2.648, 0.761], [4.162, 3.641, 8.996], [9.052, 6.727, 0.2], [4.803, 7.55, 1.543], [10.469, 5.319, 4.335], [8.583, 1.324, 5.601], [5.825, 10.69, 10.158], [6.155, 10.515, 5.775], [3.713, 3.523, 3.51], [4.169, 0.505, 3.927], [5.907, 5.585, 3.549], [2.271, 1.306, 8.307], [6.316, 7.609, 10.224], [10.555, 1.645, 7.987], [8.621, 6.195, 6.364], [1.587, 7.92, 4.833]]}}, "structure_relaxed_by_dft": {"cubic_cell_side_angstrom": 11.041, "positions_angstrom": {"Al": [[10.463, 7.99, 2.765], [0.681, 5.435, 6.589], [6.886, 2.422, 9.739], [7.228, 8.534, 7.873], [7.473, 1.286, 1.062], [7.486, 8.098, 4.658], [9.265, 3.553, 10.513], [1.976, 9.193, 7.567], [2.854, 0.187, 0.01], [2.374, 9.317, 2.374], [10.374, 4.718, 1.743], [10.789, 6.998, 8.587], [6.89, 4.975, 8.428], [11.04, 10.539, 0.863], [2.822, 6.239, 7.935], [3.074, 5.573, 4.789], [0.506, 2.226, 10.735], [6.339, 10.194, 2.375]], "O": [[2.477, 10.821, 7.924], [6.694, 9.658, 4.417], [7.207, 0.601, 6.095], [10.892, 6.034, 2.874], [8.787, 9.033, 8.46], [1.085, 8.412, 3.327], [10.963, 3.76, 0.397], [7.958, 4.06, 9.464], [5.412, 0.513, 2.919], [3.053, 7.276, 4.585], [3.45, 2.416, 8.131], [8.105, 2.686, 4.834], [10.464, 9.955, 2.431], [5.79, 3.519, 8.703], [3.279, 8.002, 1.775], [2.366, 4.402, 3.671], [4.676, 0.054, 5.396], [2.49, 5.335, 6.397], [6.611, 6.801, 8.749], [3.031, 7.913, 7.973], [4.222, 10.526, 10.272], [9.765, 6.623, 9.869], [9.992, 6.224, 7.199], [3.012, 10.521, 3.415], [3.627, 2.057, 4.127], [3.945, 5.157, 8.617], [1.439, 9.044, 5.914], [9.395, 1.891, 6.854], [10.212, 9.793, 10.601], [7.934, 7.689, 6.364], [0.992, 1.935, 7.449], [6.09, 9.45, 6.969], [4.916, 7.247, 10.939], [1.092, 5.916, 8.301], [0.532, 6.66, 5.171], [7.49, 7.213, 0.116], [8.969, 5.103, 0.73], [11.014, 1.18, 0.886], [3.471, 1.398, 1.063], [7.554, 5.101, 6.853], [8.367, 1.981, 10.724], [6.354, 9.113, 9.591], [9.373, 0.273, 4.636], [8.025, 10.806, 2.378], [10.45, 2.626, 9.306], [3.819, 3.436, 10.527], [6.514, 10.844, 0.567], [6.372, 0.796, 9.195], [7.067, 4.526, 3.25], [10.981, 4.305, 5.485], [9.037, 8.656, 3.833], [6.004, 2.369, 0.345], [10.431, 0.109, 8.379], [4.423, 3.544, 2.075], [1.754, 10.122, 0.887], [9.721, 4.041, 3.269], [5.844, 8.608, 2.007], [6.406, 6.804, 4.379], [9.787, 7.589, 1.259], [5.138, 6.096, 2.214], [8.099, 2.367, 2.223], [9.037, 6.016, 4.787], [1.856, 1.309, 9.918], [0.327, 8.701, 8.468], [4.68, 4.707, 4.373]], "Si": [[9.183, 10.307, 3.377], [8.181, 3.381, 3.398], [10.119, 9.708, 9.02], [4.443, 2.625, 0.752], [4.165, 3.625, 8.957], [9.004, 6.695, 0.215], [4.764, 7.522, 1.528], [10.457, 5.303, 4.331], [8.537, 1.338, 5.593], [5.815, 10.649, 10.121], [6.116, 10.479, 5.759], [3.695, 3.519, 3.493], [4.138, 0.507, 3.913], [5.891, 5.571, 3.534], [2.264, 1.31, 8.258], [6.273, 7.569, 10.183], [10.519, 1.654, 7.963], [8.606, 6.177, 6.351], [1.59, 7.905, 4.829]]}}, "run_times": ["melt and quench on the learned potential PET-MAD-S 1.6, 6 runs (97 to 102 atoms): 3,425 to 6,563 s each on 4 vCPUs (AMD EPYC, Intel Xeon).", "r²SCAN+rVV10 relaxation in VASP, 6 runs (97 to 102 atoms): 187 to 408 s each on 16 vCPUs (AMD EPYC, Intel Xeon).", "r²SCAN response to a field in VASP, 4 runs (97 to 102 atoms): 554 to 1,628 s each on 16 vCPUs (AMD EPYC, Intel Xeon).", "r²SCAN+rVV10 force constants in VASP, 4 runs (97 to 102 atoms): 451 to 645 s each on 16 vCPUs (AMD EPYC, Intel Xeon).", "r²SCAN+rVV10 elastic constants in VASP, 6 runs (97 to 102 atoms): 602 to 938 s each on 16 vCPUs (AMD EPYC, Intel Xeon).", "HSE06 levels in VASP, 4 runs (97 to 102 atoms): 114 to 128 s each on 16 vCPUs (AMD EPYC, Intel Xeon).", "r²SCAN optical spectrum in VASP, 4 runs (97 to 102 atoms): 346 to 693 s each on 16 vCPUs (AMD EPYC, Intel Xeon).", "r²SCAN response to a field in VASP (again, by damped steps, as the Born charges had missed their sum rule), 3 runs (97 to 102 atoms): 1,626 to 2,547 s each on 16 vCPUs (AMD EPYC)."]}